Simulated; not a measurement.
{"formula": "AlGeP", "space_group": "P3m1", "property": "point defect", "of": {"defect": "S on P's site", "site": ["P", "1b", "1/3", "2/3", 0.0816]}, "method": {"name": "DD-RSH-CAM supercell at one k-point, with the atoms held where r²SCAN left them after a search in PBEsol, and corrected for its size", "program": "VASP 6.6.1, with our DFT code for the band gap and the permittivities, and pydefect 0.10.1 for the correction", "known_error": "Seventeen donors' levels were 0.19 eV from measured ones on average, but the six deeper than 0.1 eV were 0.4 off and the worst 1.7."}, "notes": ["Charges from +1 to −1 were calculated, in a supercell of 54 atoms whose images lie 11.8 Å apart. There, at one mean-value k-point, away from Γ, VASP relaxed eleven defect structures with PBEsol, and then, with r²SCAN, the best at each charge that the defect held. A relaxation stops, often at its first step in the second functional, once it is predicted to gain under 4 meV more in the first or 8 meV in the second, and that gain is counted. One that runs out of steps may have up to 50 meV left. The size correction (after Kumagai and Oba) uses a static permittivity of 11.3 to 11.4 by axis. Of two sites it is on the one that is lowest at a charge of +1, by 0.25 eV in PBEsol. Its other charges were started only there, and on another site its levels may differ.", "Only the nearest neighbours are listed, so longer bonds may be left out.", "A shallow level's depth isn't the hybrid's own, since the model takes its mass and permittivity from the study in r²SCAN."], "caution": "Some of these results are doubtful; see the notes after them.", "values": {"host_band_gap_eV": 1.32, "stable_charges": [1, 0], "further_charges_may_be_stable": true, "transition_levels": [{"charges": "+1/0", "above_valence_band_eV": 1.28, "below_conduction_band_eV": 0.04, "kind": "shallow donor"}]}, "structure": {"cell": {"a": 3.92, "c": 9.641}, "sites": [["Al", "1a", 0, 0, 0], ["Al", "1b", "1/3", "2/3", 0.3268], ["Ge", "1a", 0, 0, 0.7411], ["Ge", "1c", "2/3", "1/3", 0.6521], ["P", "1b", "1/3", "2/3", 0.0816], ["P", "1c", "2/3", "1/3", 0.4067]], "relaxed_in": "r²SCAN", "starting_structure": "a calculated one from the Alexandria database"}, "ground_state": {"method": "r²SCAN", "program": "our DFT code", "energy_above_hull_meV_per_atom": 63, "magnetic_order": "none"}, "notes_on_the_results": {"notes": ["VASP then ran DD-RSH-CAM on two of the defect's structures and on the perfect cell, with the atoms held. Those are the states that were stable in r²SCAN or might become so, and the hybrid hasn't tested any other charge. The valence-band top is the perfect cell's highest level, moved by r²SCAN's step from its k-point to the true top, and the gap of 1.3 eV is DD-RSH-CAM's by our DFT code. DD-RSH-CAM's share of exact exchange falls from 100% at short range to 10% at long range, which is the inverse of the crystal's electronic permittivity, and is half way between at 0.4 Å.", "As the Fermi level rises through the gap, the defect's charge goes from +1 to 0. (+1/0) is shallow: no deeper state of its electron was found, and a hydrogen-like model with a calculated band mass of 0.37 free-electron masses binds it by roughly 0.039 eV. No negative state was found to be stable in the gap.", "Counting from the valence-band top, the study from r²SCAN's energies, in HSE06's gap of 1.3 eV, has (+1/0) shallow, about 0.039 eV from the conduction-band bottom by a hydrogen-like model.", "At a charge of +1, it has 4 Al at 2.40 to 2.48 Å, where P had 4 Al at 2.36 to 2.40 Å.", "In DD-RSH-CAM some of the charge is in a band at a charge of 0, so that state is left out.", "At a charge of −1 the extra electrons spread widely from each of the search's usual starting structures that settled in PBEsol, whose conduction band lies too low. So four distorted starting structures were relaxed again at a k-point where that band lies 0.27 eV higher. The lowest structure that kept those electrons localised gave no such state back at the usual k-point, with its atoms held. A DX centre isn't ruled out.", "These further numbers aren't settled. A state at a charge of 0 isn't counted, since some of the charge is in a band. If it is counted, then by DD-RSH-CAM's own states, at +1 and 0, (+1/0) lies 0.05 eV below the conduction-band bottom. The energy of so spread an electron depends on the cell. At its one k-point, the perfect crystal's lowest empty level lies 0.35 eV above the conduction-band bottom, and the electron gains up to 0.18 eV by exchange with itself.", "The remaining notes are on the crystal's structure and ground state.", "At its size, the gap in r²SCAN is typically 20 to 40% too narrow, by our tests, and can be under half the real one."]}, "run_times": {"this_property": ["Our DFT code, r²SCAN DFPT permittivity and Born charges with their ground state (6 atoms, 243 k-points, 1,125-point k-mesh for the density and further k-points of its own for the field's response): 33 s on 16 vCPUs (AMD EPYC).", "Our DFT code, RPA@r²SCAN dielectric matrix at one q-point with its ground state (6 atoms, 4 k-points, 1,152 empty bands, 150 eV screening cutoff): 7 s on 16 vCPUs (AMD EPYC).", "Our DFT code, DD-RSH-CAM single point (6 atoms, 144 k-points): 29 s on 16 vCPUs (AMD EPYC).", "Our DFT code, r²SCAN single point (6 atoms, 72 k-points): 6 s on 4 vCPUs (AMD EPYC).", "Our DFT code, HSE06 single point (6 atoms, 144 k-points): 27 s on 16 vCPUs (AMD EPYC).", "Our DFT code, r²SCAN single point with band energies (6 atoms, 144 k-points, bands at 4 k-points): 5 s on 4 vCPUs (AMD EPYC).", "Our DFT code, r²SCAN DFPT Γ-point phonons, permittivity and Born charges with their ground state (6 atoms, 243 k-points, 1,125-point k-mesh for the density and further k-points of its own for the field's response): 39 s on 16 vCPUs (AMD EPYC).", "pydefect, finite-size charge corrections, 12 runs: 2 to 3 s each on 4 vCPUs, summing to 25 s.", "Its runs, timed or not, include those on the perfect crystal, and the semilocal search for the defect's structures."]}}